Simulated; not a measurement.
{"formula": "Y4Zr3O12", "space_group": "P-1", "property": "Seebeck coefficient against doping and temperature", "of": {"carriers": "holes"}, "method": {"name": "Boltzmann equation at a constant relaxation time, on HSE06's bands with spin–orbit coupling, as our own script fitted them to its levels and r²SCAN's", "program": "The DFT code and BoltzTraP2 26.3.1"}, "notes": ["BoltzTraP2 interpolated the bands from 298 k-points that symmetry leaves distinct, and misses further points near the edges by about 1 meV.", "Each mass is that of one parabolic band with as many holes and the same conductivity or Seebeck coefficient.", "The values without an axis are for grains of all orientations side by side. In so low a symmetry the axes are the conductivity's principal ones, which are found anew at each doping and temperature.", "While one sign of carrier conducts, the coefficient depends on how the relaxation time changes with energy, and not on its length. The second set of values has scattering in proportion to the density of states, which in doped crystals missed measurements by more, nearly always falling short, and sometimes had the wrong sign.", "Doping only moves the Fermi level in the static crystal's bands, which is crude at 10²¹ per cm³. Phonon drag and polarons are left out, and whether the crystal can be so doped or so heated isn't calculated.", "The remaining notes are on the crystal's structure and ground state.", "The gap in r²SCAN is typically 20 to 30% too narrow, by our tests."], "caution": "Some of these results are doubtful; see the notes after them.", "structure": {"cell": {"a": 6.318, "b": 6.37, "c": 6.552, "alpha": 99.88, "beta": 98.48, "gamma": 99.61}, "sites": [["Y", "2i", 0.3027, 0.1345, 0.6097], ["Y", "2i", 0.3871, 0.6996, 0.8659], ["Zr", "1a", 0, 0, 0], ["Zr", "2i", 0.1518, 0.6025, 0.3301], ["O", "2i", 0.0224, 0.6788, 0.8823], ["O", "2i", 0.0787, 0.9126, 0.3046], ["O", "2i", 0.1716, 0.4303, 0.5746], ["O", "2i", 0.3138, 0.0662, 0.9406], ["O", "2i", 0.4114, 0.8115, 0.5657], ["O", "2i", 0.4137, 0.5837, 0.1795]], "relaxed_in": "r²SCAN", "starting_structure": "a calculated one from the Materials Project"}, "values": {"net_doping_per_cm3": [1e+18, 1e+19, 1e+20, 1e+21], "seebeck_coefficient_microvolt_per_K": {"300 K": [724, 526, 331, 150], "600 K": [806, 608, 410, 214], "900 K": [850, 651, 453, 256]}, "seebeck_coefficient_with_scattering_by_density_of_states_microvolt_per_K": {"300 K": [634, 436, 241, 74], "600 K": [743, 545, 348, 158], "900 K": [803, 605, 407, 213]}, "seebeck_coefficient_by_axis_microvolt_per_K": {"best conducting": {"300 K": [716, 518, 323, 143], "600 K": [796, 598, 400, 204], "900 K": [840, 642, 444, 248]}, "second": {"300 K": [724, 526, 333, 162], "600 K": [815, 617, 419, 223], "900 K": [856, 658, 459, 262]}, "third": {"300 K": [747, 548, 350, 153], "600 K": [816, 618, 420, 226], "900 K": [860, 662, 464, 267]}}, "conductivity_over_relaxation_time_1e18_per_ohm_m_s": {"300 K": [0.0081, 0.081, 0.79, 6.5], "600 K": [0.0045, 0.045, 0.45, 4.1], "900 K": [0.0031, 0.031, 0.31, 2.9]}, "conductivity_over_relaxation_time_by_axis_1e18_per_ohm_m_s": {"best conducting": {"300 K": [0.013, 0.13, 1.3, 10], "600 K": [0.0067, 0.067, 0.66, 5.9], "900 K": [0.0044, 0.044, 0.44, 4.1]}, "second": {"300 K": [0.0069, 0.069, 0.67, 5.6], "600 K": [0.0041, 0.041, 0.4, 3.7], "900 K": [0.0029, 0.029, 0.29, 2.7]}, "third": {"300 K": [0.0046, 0.046, 0.46, 3.9], "600 K": [0.0029, 0.029, 0.28, 2.6], "900 K": [0.0021, 0.021, 0.21, 2.0]}}, "fermi_level_below_the_valence_band_top_eV": {"300 K": [-0.15, -0.1, -0.03, 0.04], "600 K": [-0.38, -0.26, -0.14, -0.02], "900 K": [-0.63, -0.45, -0.27, -0.09]}, "conductivity_mass_in_electron_masses": {"300 K": [3.5, 3.5, 3.6, 4.3], "600 K": [6.2, 6.2, 6.3, 6.9], "900 K": [9.0, 9.0, 9.0, 9.6]}, "seebeck_mass_in_electron_masses": {"300 K": [6.0, 6.0, 6.0, 6.1], "600 K": [5.6, 5.6, 5.6, 5.4], "900 K": [5.3, 5.3, 5.2, 5.1]}, "highest_power_factor_over_relaxation_time_1e10_W_per_m_K2_s": {"300 K": 15, "600 K": 19, "900 K": 19}, "doping_at_that_power_factor_per_cm3": {"300 K": 7e+20, "600 K": 1e+21, "900 K": 1e+21}, "seebeck_coefficient_at_that_power_factor_microvolt_per_K": {"300 K": 173, "600 K": 214, "900 K": 256}, "gap_of_these_bands_eV": 5.83}, "ground_state": {"method": "r²SCAN", "program": "dft", "energy_above_hull_meV_per_atom": 0, "magnetic_order": "none"}, "notes_on_the_results": {"notes": ["The bands are r²SCAN's, corrected by a fit to HSE06's own levels at 40 k-points. Near the edges the fit misses a point that is left out of it by about 3 meV, on average.", "The bands have a gap of 5.83 eV, against a gap of 4.71 eV in r²SCAN with spin–orbit coupling.", "Within 0.3 eV of their top, the valence bands have maxima at a point near k = (0.05, 0.33, −0.27) (2 valleys), at a point near k = (−0.4, 0.32, 0.07) (2 valleys, 0.04 eV lower), at Γ (one valley, 0.07 eV lower), at a point near k = (−0.18, 0.28, 0.22) (2 valleys, 0.16 eV lower) and further off at other points. Here k is in the reciprocal axes of the conventional cell. Valleys with a barrier of under 15 meV between them count as one.", "The highest power factor is sought among the dopings of 10¹⁷ to 10²¹ per cm³ that give the coefficient the carriers' own sign, and leave the Fermi level within 0.5 eV of the gap. At 600 and 900 K it is still rising at one of those limits."], "on_the_method": {"known_error": "In our only tests with gaps over 1 eV in r²SCAN, on three oxides and TiCoSb, whose gaps reach 2.2 eV, it fell short of all 14 measured coefficients, typically by a third."}}, "run_times": {"this_property": ["r²SCAN+SOC single point with band energies, 6 runs (19 atoms, 48 k-points): from 18 s (bands at 10 k-points) to 48 s (bands at 86 k-points) on 16 vCPUs (AMD EPYC), summing to 3.6 min.", "Gaussian-process model of a hybrid's correction to the bands, 3 runs: 2 to 3 s each on 4 vCPUs (AMD EPYC), summing to 7 s.", "HSE06+SOC single point with band energies, 3 runs (19 atoms, 18 k-points, light settings): from 1.9 min (bands at 9 k-points) to 2.5 min (bands at 12 k-points) on 16 vCPUs (AMD EPYC), summing to 6.6 min.", "BoltzTraP2, band interpolation and Boltzmann transport (19 atoms, 19 bands, 298 irreducible k-points): 4 s on 4 vCPUs (AMD EPYC).", "BoltzTraP2, band interpolation and search for valleys (19 atoms, 19 bands, 298 irreducible k-points): 2 s on 4 vCPUs (AMD EPYC).", "Together these used 2.7 vCPU-hours."]}}